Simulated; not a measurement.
{"formula": "In6S7", "space_group": "P2_1/m", "property": "the gap and the moments in a hybrid functional", "method": {"name": "a hybrid functional, starting from the crystal as relaxed in r²SCAN", "program": "dft", "settings": {"hybrid": "r2SCANh"}, "run_in": "r²SCANh", "as_run": ["The DFT code calculated the crystal as relaxed in r²SCAN, with no atom moved, in r²SCANh, which has 10% exact exchange at every range, with the rest of exchange and correlation from r²SCAN."], "in_general": "Bands and any moments are made self-consistent in the hybrid from the ground state's magnetic order, with atoms held and without spin–orbit coupling. The less a crystal screens, the more exact exchange it needs. In our tests against 125 nonmagnetic solids' measured gaps, HSE06 was mostly nearer where PBE0 gave under 5 eV, which averaged 0.5 too wide. PBE0 was nearer above. Beyond 6.5 eV both fell short. The DFT code gives the levels and the moments, and our own scripts find the band edges among them."}, "notes": ["The DFT code calculated the crystal as relaxed in r²SCAN, with no atom moved, in r²SCANh, which has 10% exact exchange at every range, with the rest of exchange and correlation from r²SCAN."], "structure": {"cell": {"a": 9.168, "b": 3.906, "c": 17.39, "beta": 101.98}, "sites": [["In", "2e", 0.0239, 0.25, 0.1035], ["In", "2e", 0.0711, 0.25, 0.6238], ["In", "2e", 0.327, 0.25, 0.9689], ["In", "2e", 0.4719, 0.25, 0.7768], ["In", "2e", 0.6442, 0.25, 0.4531], ["In", "2e", 0.8172, 0.25, 0.6875], ["S", "2e", 0.1163, 0.25, 0.8485], ["S", "2e", 0.1671, 0.25, 0.4971], ["S", "2e", 0.2381, 0.25, 0.2286], ["S", "2e", 0.537, 0.25, 0.0894], ["S", "2e", 0.5583, 0.25, 0.5898], ["S", "2e", 0.7511, 0.25, 0.324], ["S", "2e", 0.8313, 0.25, 0.9675]], "relaxed_in": "r²SCAN", "starting_structure": "a measured one from the Crystallography Open Database"}, "values": {"band_gap_by_r²SCANh_in_eV": 0.89}, "notes_on_the_results": {"notes": ["Band gap (r²SCANh): 0.89 eV, direct, at the zone-boundary point k = (0, 0, 0.5). r²SCAN's own gap is 0.46 eV, and direct. Here k is in the reciprocal axes of the conventional cell."]}, "run_times": {"this_calculation": ["r²SCANh single point (26 atoms, 30 k-points): 41 s on 32 vCPUs (Intel Xeon).", "r²SCANh single point with band energies (26 atoms, 30 k-points, bands at 4 k-points): 62 s on 32 vCPUs (Intel Xeon).", "Together these used 55 vCPU-minutes."]}}